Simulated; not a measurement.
{"formula": "Ag3Bi3TiS8", "space_group": "R-3m", "property": "elastic stiffness", "method": {"name": "r²SCAN, from the stresses under strains of about 1% with the atoms relaxed, at 0 K", "program": "dft", "known_error": "In our tests of r²SCAN on semiconductors and insulators without moments, the bulk modulus was typically 6% from the measured one (167 crystals), and the shear modulus 4%, mostly too high (57)."}, "notes": ["The constants are the independent ones, in Voigt's notation, with x along a and y in the plane of a and b.", "The first three moduli are a polycrystal's, as Hill's means of Reuss's and Voigt's bounds, and they give the sound speeds and the Debye temperature. The hydrostatic bulk modulus is a single crystal's, in the limit of zero pressure. The minimum conductivity is Cahill's estimate of what vibrations alone would carry in the same solid fully disordered, at high temperature, and isn't the crystal's.", "An elastically stable crystal can still have unstable vibrations.", "The values leave out spin–orbit coupling.", "The remaining notes are on the crystal's structure and ground state.", "r²SCAN puts Cu's and Ag's filled d levels too high, so such a compound's gap is typically 0.6 to 1.1 eV too narrow, and can close."], "caution": "Some of these results are doubtful; see the notes after them.", "structure": {"cell": {"a": 7.88, "c": 19.103}, "sites": [["Ag", "9d", 0.5, 0, 0.5], ["Bi", "9e", 0.5, 0, 0], ["Ti", "3a", 0, 0, 0], ["S", "6c", 0, 0, 0.2455], ["S", "18h", 0.1483, 0.8517, 0.0756]], "relaxed_in": "r²SCAN", "starting_structure": "a calculated one from the Alexandria database"}, "values": {"bulk_modulus_GPa": 60.7, "shear_modulus_GPa": 19.7, "young_modulus_GPa": 53.4, "poisson_ratio": 0.35, "elastically_stable": true, "elastic_constants_GPa": {"C11": 114, "C12": 43.8, "C13": 42.9, "C33": 72.2, "C44": 10.6, "C14": -2.7}, "density_g_per_cm3": 6.09, "hydrostatic_bulk_modulus_GPa": 59.1, "bulk_modulus_bounds_GPa": [59.1, 62.3], "shear_modulus_bounds_GPa": [16.7, 22.8], "universal_anisotropy_index": 1.9, "bulk_over_shear_modulus": 3.07, "young_moduli_along_x_y_z_GPa": [84.2, 84.2, 48.9], "linear_compressibilities_along_x_y_z_per_TPa": [3.78, 3.78, 9.36], "longitudinal_sound_speed_km_per_s": 3.78, "transverse_sound_speed_km_per_s": 1.8, "mean_sound_speed_km_per_s": 2.03, "debye_temperature_K": 213, "minimum_lattice_thermal_conductivity_W_per_m_K": 0.51}, "ground_state": {"method": "r²SCAN", "program": "dft", "energy_above_hull_meV_per_atom": 30, "magnetic_order": "none"}, "notes_on_the_results": {"notes": ["The crystal is so anisotropic that its polycrystal's shear modulus, and what follows from that, is only a rough guide."]}, "run_times": {"this_property": ["r²SCAN relaxation in a fixed cell for the elastic constants, 5 runs (15 atoms, 196 k-points): from 17 s to 28 s (both of those: 3 steps) on 16 vCPUs (AMD EPYC), summing to 1.9 min."]}}